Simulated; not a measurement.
{"formula": "Zn15Ga", "space_group": "P-6m2", "property": "electron–phonon coupling and superconductivity", "method": {"name": "Harmonic phonons and their coupling to the electrons by linear response in r²SCAN, without spin–orbit coupling, and then the isotropic Eliashberg equations, with an assumed μ* of 0.13, the conventional value (arXiv:cond-mat/9604124), which we take at the phonons' root mean square energy", "program": "dft", "known_error": "In our tests on 39 superconductors it gave 0.3 to 5.5 times the measured transition temperature, and typically 1.3 times, on 20 its λ was typically 1.5 times the value inferred from experiment, and a few metals that hardly superconduct, or don't, got transitions of up to 12 K."}, "notes": ["The mesh of phonons stands for a supercell 16 Å wide. The electrons' smearing of 0.4 eV, with which the phonons were calculated, can hide a weak charge-density wave. For the sums over the Fermi surface, the phonons and their coupling were interpolated onto a much denser mesh.", "Our own script gets the gap at 0 K, which is Δ and not 2Δ, from the isotropic transition by Mitrović's fit, the coherence length from that gap, and the penetration depth from λ and the plasma energy, as means over directions for a crystal without defects."], "caution": "Some of these results are doubtful; see the notes after them.", "values": {"electron_phonon_coupling_lambda": 0.65, "lambda_by_the_element_that_moves": {"Zn": 0.57, "Ga": 0.08}, "three_lowest_branches_share_of_lambda_percent": 32, "most_strongly_coupled_share_of_the_zone_that_gives_half_of_lambda_percent": 45, "superconducting_temperature_K": 1.8, "superconducting_temperature_at_other_mu_star_K": {"0.10": 2.5, "0.16": 1.2}, "superconducting_temperature_anisotropic_K": 2.0, "superconducting_temperature_by_mcmillans_formula_K": 2.0, "superconducting_temperature_by_allen_and_dynes_formula_K": 2.1, "superconducting_gap_meV": 0.27, "gap_spread_percent": 62, "london_penetration_depth_nm": 32, "coherence_length_nm": 620, "sommerfeld_coefficient_with_phonon_enhancement_mJ_per_K2_per_mol_of_formula_units": 12, "states_of_both_spins_at_fermi_level_per_eV_per_atom": 0.2, "plasma_energy_eV": 8.0, "root_mean_square_fermi_speed_1e6_m_per_s": 1.34, "coupling_weighted_logarithmic_mean_phonon_energy_meV": 8.0, "coupling_weighted_root_mean_square_phonon_energy_meV": 12, "lambda_times_mean_square_phonon_energy_meV2": 87, "phonon_energy_below_which_half_of_lambda_lies_meV": 7.4, "highest_phonon_energy_meV": 28}, "structure": {"cell": {"a": 5.202, "c": 10.078}, "sites": [["Zn", "1a", 0, 0, 0], ["Zn", "2h", "1/3", "2/3", 0.2563], ["Zn", "3j", 0.4994, 0.5006, 0], ["Zn", "3k", 0.5004, 0.4996, 0.5], ["Zn", "6n", 0.8331, 0.1669, 0.2444], ["Ga", "1b", 0, 0, 0.5]], "relaxed_in": "r²SCAN", "starting_structure": "a calculated one from the Alexandria database"}, "ground_state": {"method": "r²SCAN", "program": "dft", "energy_above_hull_meV_per_atom": 18, "magnetic_order": "none"}, "notes_on_the_results": {"notes": ["The values aren't for the structure given, but for the one to which it relaxes again in r²SCAN, where its volume is 1.3% smaller and its cell's proportions change by 4%.", "The anisotropic transition temperature is from equations that let the gap vary over the Fermi surface, and follow the density of states away from the Fermi level. At a quarter of that temperature, the middle 90% of the states at the Fermi level have gaps of 0.21 to 0.39 meV, a spread of 62% of their mean.", "With an eighth of the points on the mesh for the Fermi surface, λ comes out within 1%, and the transition within 0.1 K. The full mesh's density of states is within 3% of the converged one. The phonons' own mesh wasn't refined. At q = (0.5, 0, 0) and q = (0.5, 0, 0.5) in the reciprocal axes of the cell that is given, where a distortion would double the primitive cell, the phonons are merely interpolated, so an instability there could be missed.", "The remaining notes are on the crystal's structure and ground state.", "Learned potentials relaxed some other structures of this formula and put them higher, and DFT didn't calculate them, so one may still be lower."]}, "run_times": {"this_property": ["r²SCAN single point, 2 runs (16 atoms): 13 s (75 k-points) and 66 s (600 k-points) on 4 vCPUs (Intel Xeon).", "r²SCAN relaxation, 2 runs (16 atoms, 9 steps): 11 s (196 k-points) and 39 s (600 k-points) on 16 vCPUs.", "r²SCAN DFPT electron–phonon coupling with its ground state, Boltzmann resistivity and Eliashberg equations (16 atoms, 144 k-points, 18-point q-mesh, 3,888-point fine k- and q-mesh): 54 min on 60 vCPUs (Intel Xeon).", "Together these used 54 vCPU-hours."]}}